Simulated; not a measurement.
{"formula": "AgPtAuF6", "space_group": "P-31c", "property": "effective masses", "method": {"name": "r²SCAN without spin–orbit coupling or phonons, as the bare bands' conductivity masses, averaged over each edge's carriers at 300 K", "program": "The DFT code and BoltzTraP2 26.3.1", "known_error": "We have no test on the edges of a gap that may lie between d levels, whose masses depend strongly on the functional."}, "notes": ["A carrier's mass is the harmonic mean over directions.", "The distance to the next band is the least at one k-point, among the states within 0.1 eV of the edge.", "Spin–orbit coupling on its heavy atoms can change the masses markedly.", "Spin–orbit coupling splits a degenerate valence top, and can make the holes' density-of-states mass lighter.", "The remaining notes are on the crystal's structure and ground state.", "r²SCAN puts Cu's and Ag's filled d levels too high, so such a compound's gap is typically 1 to 2 eV too narrow, and can close.", "With spin–orbit coupling a gap in r²SCAN is usually too narrow, so it needn't be nearer the real one than the gap without."], "caution": "Some of these results are doubtful; see the notes after them.", "structure": {"cell": {"a": 6.089, "c": 8.23}, "sites": [["Ag", "2c", "1/3", "2/3", 0.25], ["Pt", "2d", "2/3", "1/3", 0.25], ["Au", "2b", 0, 0, 0], ["F", "12i", 0.0604, 0.3932, 0.6245]], "relaxed_in": "r²SCAN", "starting_structure": "a calculated one from the Alexandria database"}, "values": {"electron_mass_mₑ": 0.62, "electron_masses_by_direction_mₑ": {"in the ab plane": 0.6, "along c": 0.64}, "electron_density_of_states_mass_mₑ": 0.6, "effective_density_of_conduction_states_at_300_K_per_cm3": 1.2e+19, "conduction_bottom_at": "Γ", "distance_to_the_next_conduction_band_eV": 0.56, "hole_mass_mₑ": 2.9, "hole_masses_by_direction_mₑ": {"in the ab plane": 3.3, "along c": 2.4}, "hole_density_of_states_mass_mₑ": 5.5, "effective_density_of_valence_states_at_300_K_per_cm3": 3.3e+20, "valence_top_at": "Γ", "distance_to_the_next_valence_band_eV": 0.0}, "ground_state": {"method": "r²SCAN", "program": "dft", "energy_above_hull_meV_per_atom": 93, "magnetic_order": "none"}, "notes_on_the_results": {"notes": ["Two bands meet at the valence top, to within 5 meV.", "The gap of these bands, 1.27 eV, is well under HSE06's with spin–orbit coupling, 2.31, so their edges may be other states than the real ones, or have other shapes."]}, "run_times": {"this_property": ["r²SCAN single point with band energies (18 atoms, 48 k-points, bands at 32 k-points): 14 s on 4 vCPUs (AMD EPYC).", "r²SCAN single point with band energies, 4 runs (18 atoms, 48 k-points): from 10 s (bands at 197 k-points) to 22 s (bands at 320 k-points) on 16 vCPUs (AMD EPYC), summing to 66 s.", "BoltzTraP2, band interpolation and Boltzmann transport (18 atoms, 6 bands, 338 irreducible k-points): 6 s on 4 vCPUs (AMD EPYC).", "Together these used 19 vCPU-minutes."]}}